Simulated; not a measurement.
{"formula": "Ge", "crystal": "Ge", "space_group": "Fd-3m", "property": "how much a point defect lowers the lattice thermal conductivity", "of": {"defect": "Te on Ge's site", "site": "8a (0.125, 0.125, 0.125)", "charge": 0, "unpaired_electrons": 0, "guest's_distance_from_that_site_in_r²SCAN_Å": 0.0, "masses_amu": {"Te": 127.6, "Ge": 72.6}, "1e20_per_cm3_as_percent_of_the_atoms": 0.23}, "series": ["Defects on Ge's site in Ge, at a charge of 0, as scatterers of heat", "Te on Ge's site in Ge, at each charge, as a scatterer of heat", "Te on Ge's site in different crystals, at a charge of 0, as a scatterer of heat"], "method": {"programs": "VASP 6.6.1 for the forces, phono3py 4.13 for three-phonon scattering and the Boltzmann equation, FourPhonon 1.3 for four-phonon scattering, and our own scripts for the sum over the three lowest branches, isotope scattering (by Tamura's formula), relaxations, force constants and T-matrix", "steps": ["The defect's spin and starting structure were taken from a separate search of ours in VASP, among several structures. By that search's energies in r²SCAN, set against HSE06's band edges, this is its stable charge only for Fermi levels close to 0.76 eV above the valence-band top, in a gap of 0.76 eV.", "It was relaxed in r²SCAN in supercells of 64 and 216 sites, and from r²SCAN's structure in HSE06 and in PBEsol in 64, each at that method's own lattice constants. Since one k-point can distort a defect in the small supercell, r²SCAN relaxed it there with 4 symmetric ones, and the force that one alone then leaves was taken out of the other two methods' relaxations. Its distances and stretching constants are given for the large supercell in r²SCAN, and for the small one in the other two.", "In each of those, force constants were calculated for the guest and its first neighbours, and for any far-moved or spin-bearing atoms and their neighbours, by moves of ±0.02 Å, with symmetry used for equivalent atoms. In r²SCAN's small supercell that was done for the nearest 17 atoms, out to about the second neighbours, and every method takes the outer ones' part from there. HSE06 and PBEsol take the change from the small supercell to the large one from r²SCAN. Further out, to about 11 Å, the change in the force constants comes from the defect's strain and the pure crystal's third-order constants.", "Each phonon's rate of scattering is the T-matrix's, which holds to all orders for one defect in an endless crystal (after Mingo and others, 2010). It's averaged over the defect's orientations, multiplied by the concentration, and added to the phonon's other rates. A rate that is given for a frequency is a weighted mean over the phonons within about 12% of it, each scaled to it as the fourth power (or within about 20% and as the square, for the pure crystal's). So near a sharp resonance it can be far from the rate at that very frequency. Mass and bonds interfere, so their separate parts don't add up to the whole. A resonance here is a frequency at which one scattering channel's phase shift rises through an odd multiple of π/2, where that channel scatters as strongly as it can. It may be sharp or very broad, and is counted only if the shift goes on by at least 0.1π before it falls back. The shifts are found with the crystal's spectrum smoothed over about 0.2% of its highest frequency, so a resonance that needs a sharper feature of that spectrum, such as a flat band's edge, isn't counted. In 200 tests on coarser grids of frequencies and wavevectors, 96% gave the same result within 3%. In the others the lowest resonance moved by up to 60%, or was found on only one grid.", "The pure crystal was relaxed in each method, at 0 K and with no thermal expansion. HSE06's was relaxed in r²SCAN with the hybrid's change in the forces and stress added, as found in a supercell of 64 atoms.", "Its harmonic force constants come from moving each atom by ±0.02 Å, in r²SCAN in a supercell of 216 atoms. HSE06's and PBEsol's are those, plus the method's own difference from r²SCAN in 64 atoms. Each supercell has one k-point, away from Γ, and a cutoff of 420 eV. The host's Ge has its d shell in the PAW core.", "Its third- and fourth-order constants were fitted to the forces in small, randomly shaken supercells, in r²SCAN and in PBEsol. HSE06 has no fit of its own. It takes r²SCAN's, with the third order multiplied by 1.01, the ratio of the two methods' cubic forces in one shaken supercell.", "The conductivity is the lattice's alone, with three-phonon, four-phonon and natural isotope scattering, and is a mean over directions unless one is named. Relaxation times were summed over a mesh of 29,791 wavevectors, except in the three lowest branches, which our own script summed over 6,000 distinct ones that crowd towards Γ. There the three- and four-phonon rates are interpolated, with the three-phonon ones near Γ calculated on meshes two and four times as fine. For longer waves than were calculated, both are taken to fall as the square of the frequency. What the full solution of the Boltzmann equation adds to the relaxation times' result was taken from a mesh of 9,261 wavevectors, and the tunnelling between branches was added."], "known_error": "This method missed our pass mark against measurements at 300 K. For 11 impurities that give few free carriers, r²SCAN's added thermal resistivity is typically off by a factor of 1.6, either way, where the mark was 1.5. The worst three are off by 2.5 to 3, and the conductivity itself typically by 22%. Of 21 pairs of their samples that differ clearly, 15 are in the right order. A twelfth impurity gave no result. The change in the force constants is cut off beyond the nearest atoms, in every method alike. Against r²SCAN's own forces for a frozen sound wave, on ten dopants, that put the bonds' part of the scattering off by about 10% in the middle of the acoustic band, and by a typical factor of 1.5 (2.7 at worst) at the lowest frequencies tested, either way. Against published calculations of 12 defects, r²SCAN's added resistivity is within 40% for nine. For three shallow dopants it's about two to four times smaller than theirs, which we haven't explained."}, "results": {"r²SCAN": {"mean_conductivity_at_300_K_W_per_m_K": {"pure": 57.9, "1e17 per cm³": 57.8, "1e18 per cm³": 57.2, "1e19 per cm³": 52.5, "1e20 per cm³": 34.9, "1e21 per cm³": 13.0}, "defects_per_cm3_that_lower_it_by": {"a tenth": 1.1e+19, "half": 1.7e+20}, "with_1e20_defects_per_cm3": {"fall_at_300_K_percent": 40, "added_thermal_resistivity_at_300_K_m_K_per_kW": 11, "conductivity_at_300_K_with_part_of_the_scattering_W_per_m_K": {"the change of mass alone": 48.9, "the change of the bonds alone": 38.5}, "other_conductivities_W_per_m_K": {"at 200 K": {"pure": 90.7, "with_defects": 47.7}, "at 400 K": {"pure": 42.4, "with_defects": 27.7}, "at 600 K": {"pure": 27.0, "with_defects": 19.7}, "with boundaries that limit free paths to 20 nm, at 300 K": {"pure": 8.64, "with_defects": 6.82}, "with boundaries that limit free paths to 100 nm, at 300 K": {"pure": 19.9, "with_defects": 12.8}, "with boundaries that limit free paths to 1000 nm, at 300 K": {"pure": 37.5, "with_defects": 20.9}}, "below_which_half_of_the_heat_is_carried_by_relaxation_times_at_300_K": {"frequency_THz": {"pure": 1.7}, "free_path_nm": {"pure": 270}}, "mean_scattering_rates_of_phonons_at_300_K_per_ns": {"0.5 THz": {"by_their_mass_alone": 0.0065, "in_the_pure_crystal": 0.72}, "1 THz": {"by_their_mass_alone": 0.13, "in_the_pure_crystal": 3.2}, "1.5 THz": {"in_the_pure_crystal": 8.7}, "2 THz": {"in_the_pure_crystal": 21}, "3 THz": {"in_the_pure_crystal": 58}, "4 THz": {"by_their_mass_alone": 3.6, "in_the_pure_crystal": 55}}}, "lowest_resonance": {"frequency_THz": 4.8}, "the_guest's_neighbours": [{"to": "4 Ge", "distance_Å": 2.73, "stretching_constant_eV_per_Å2": 3.4}], "Ge's_neighbours_in_the_pure_crystal": [{"to": "4 Ge", "distance_Å": 2.46, "stretching_constant_eV_per_Å2": 6.8}], "principal_stiffnesses_against_moving_that_atom_alone_eV_per_Å2": {"Te": [7.2, 7.2, 7.2], "Ge in the pure crystal": [11.7, 11.7, 11.7]}}, "HSE06": {"mean_conductivity_at_300_K_W_per_m_K": {"pure": 63.6, "1e17 per cm³": 63.5, "1e18 per cm³": 62.8, "1e19 per cm³": 57.0, "1e20 per cm³": 36.7, "1e21 per cm³": 13.2}, "defects_per_cm3_that_lower_it_by": {"a tenth": 9.4e+18, "half": 1.5e+20}, "with_1e20_defects_per_cm3": {"fall_at_300_K_percent": 42, "added_thermal_resistivity_at_300_K_m_K_per_kW": 11, "conductivity_at_300_K_with_part_of_the_scattering_W_per_m_K": {"the change of mass alone": 53.4, "the change of the bonds alone": 40.4}, "other_conductivities_W_per_m_K": {"at 200 K": {"pure": 99.6, "with_defects": 49.9}, "at 400 K": {"pure": 46.5, "with_defects": 29.3}, "at 600 K": {"pure": 29.7, "with_defects": 21.0}, "with boundaries that limit free paths to 20 nm, at 300 K": {"pure": 8.86, "with_defects": 6.91}, "with boundaries that limit free paths to 100 nm, at 300 K": {"pure": 20.7, "with_defects": 12.9}, "with boundaries that limit free paths to 1000 nm, at 300 K": {"pure": 39.8, "with_defects": 21.2}}, "below_which_half_of_the_heat_is_carried_by_relaxation_times_at_300_K": {"frequency_THz": {"pure": 1.7}, "free_path_nm": {"pure": 320}}, "mean_scattering_rates_of_phonons_at_300_K_per_ns": {"0.5 THz": {"by_their_mass_alone": 0.0062, "in_the_pure_crystal": 0.64}, "1 THz": {"by_their_mass_alone": 0.12, "in_the_pure_crystal": 2.8}, "1.5 THz": {"by_their_mass_alone": 1.1, "in_the_pure_crystal": 8.0}, "2 THz": {"by_their_mass_alone": 12}, "3 THz": {"in_the_pure_crystal": 58}, "4 THz": {"by_their_mass_alone": 4.3}}}, "lowest_resonance": {"frequency_THz": 5.0}, "the_guest's_neighbours": [{"to": "4 Ge", "distance_Å": 2.71, "stretching_constant_eV_per_Å2": 3.9}], "Ge's_neighbours_in_the_pure_crystal": [{"to": "4 Ge", "distance_Å": 2.46, "stretching_constant_eV_per_Å2": 7.2}], "principal_stiffnesses_against_moving_that_atom_alone_eV_per_Å2": {"Te": [7.6, 7.6, 7.6], "Ge in the pure crystal": [12.1, 12.1, 12.1]}}, "PBEsol": {"mean_conductivity_at_300_K_W_per_m_K": {"pure": 48.4, "1e17 per cm³": 48.4, "1e18 per cm³": 48.0, "1e19 per cm³": 45.1, "1e20 per cm³": 32.3, "1e21 per cm³": 13.3}, "defects_per_cm3_that_lower_it_by": {"a tenth": 1.6e+19, "half": 2.5e+20}, "with_1e20_defects_per_cm3": {"fall_at_300_K_percent": 33, "added_thermal_resistivity_at_300_K_m_K_per_kW": 10, "conductivity_at_300_K_with_part_of_the_scattering_W_per_m_K": {"the change of mass alone": 41.6, "the change of the bonds alone": 35.2}, "other_conductivities_W_per_m_K": {"at 200 K": {"pure": 77.1, "with_defects": 45.6}, "at 400 K": {"pure": 35.0, "with_defects": 25.1}, "at 600 K": {"pure": 21.8, "with_defects": 17.1}, "with boundaries that limit free paths to 20 nm, at 300 K": {"pure": 7.3, "with_defects": 5.98}, "with boundaries that limit free paths to 100 nm, at 300 K": {"pure": 16.0, "with_defects": 11.2}, "with boundaries that limit free paths to 1000 nm, at 300 K": {"pure": 30.3, "with_defects": 18.9}}, "below_which_half_of_the_heat_is_carried_by_relaxation_times_at_300_K": {"frequency_THz": {"pure": 1.4}, "free_path_nm": {"pure": 370}}, "mean_scattering_rates_of_phonons_at_300_K_per_ns": {"0.5 THz": {"by_their_mass_alone": 0.0084, "in_the_pure_crystal": 0.77}, "1 THz": {"by_their_mass_alone": 0.18, "in_the_pure_crystal": 3.5}, "1.5 THz": {"by_their_mass_alone": 2.6, "in_the_pure_crystal": 12}, "2 THz": {"by_their_mass_alone": 16, "in_the_pure_crystal": 34}, "3 THz": {"by_their_mass_alone": 9.3, "in_the_pure_crystal": 80}, "4 THz": {"by_their_mass_alone": 4.0, "in_the_pure_crystal": 99}}}, "lowest_resonance": "none up to 4.3 THz, below which over 90% of the pure crystal's heat is carried", "the_guest's_neighbours": [{"to": "4 Ge", "distance_Å": 2.72, "stretching_constant_eV_per_Å2": 3.8}], "Ge's_neighbours_in_the_pure_crystal": [{"to": "4 Ge", "distance_Å": 2.47, "stretching_constant_eV_per_Å2": 6.6}], "principal_stiffnesses_against_moving_that_atom_alone_eV_per_Å2": {"Te": [7.1, 7.1, 7.1], "Ge in the pure crystal": [10.9, 10.9, 10.9]}}}, "structure": {"host": {"cell_in_Å": {"r²SCAN": {"a": 5.68}, "HSE06": {"a": 5.675}, "PBEsol": {"a": 5.701}}, "sites_in_r²SCAN": [["Ge", "8a", 0.125, 0.125, 0.125]], "origin_choice": 2, "starting_structure": "a measured one from the Crystallography Open Database"}, "the_guest's_place_in_r²SCAN_as_fractions_of_the_cell": [0.125, 0.125, 0.125], "nearby_atoms_in_r²SCAN_in_Å_from_the_guest_with_x_along_a_and_y_in_the_plane_of_a_and_b": [["Te", 0.0, 0.0, 0.0], ["Ge", 1.57, -1.57, 1.58], ["Ge", 1.57, 1.58, -1.57], ["Ge", -1.58, 1.58, 1.58], ["Ge", -1.58, -1.57, -1.57], ["Ge", 0.03, 2.88, 2.88], ["Ge", 0.03, -2.88, -2.88], ["Ge", -2.88, -2.88, 0.03], ["Ge", -2.88, -0.03, 2.88], ["Ge", 2.88, 2.88, 0.03], ["Ge", 2.88, -0.03, -2.88], ["Ge", -0.03, 2.88, -2.88], ["Ge", -2.88, 0.03, -2.88], ["Ge", -2.88, 2.88, -0.03], ["Ge", -0.03, -2.88, 2.88], ["Ge", 2.88, -2.88, -0.03], ["Ge", 2.88, 0.03, 2.88]]}, "notes": {"on all the methods": ["These values are for this defect alone, spread at random, with no clusters or precipitates. The higher concentrations may be far more than the crystal can dissolve.", "Spin–orbit coupling is left out.", "In r²SCAN, the added resistivity at 1e20 per cm³ changes by 2% without the finest mesh of wavevectors, by relaxation times, and by 5.2% if the second neighbours' own force constants come from the strain alone.", "In the small supercell, one k-point leaves a force of up to 0.22 eV/Å in r²SCAN on the structure that was relaxed with several. So the defect feels its periodic images strongly there, and the other methods' differences from r²SCAN are less sure.", "The pure crystal's band gap closes, or nearly so, at Γ in PBEsol. The supercells' k-points avoid Γ, and have a gap.", "The pure crystal's own force constants and scattering rates were calculated once beforehand, in 178 core-hours, which the runs below leave out."], "on r²SCAN": ["Its highest filled level lies only 0.27 eV below the lowest empty one of that spin. The force constants are sensitive to that gap, and phonons may also scatter by exciting the electrons, which is left out.", "Left free, it lost some of the symmetry of r²SCAN's structure in the small supercell, but gained only 14 meV by that. The single k-point lacks that symmetry too and is the likely cause, so it was relaxed again with the symmetry held, and that is the structure used."], "on HSE06": ["Force constants that should be equal differ from their mean by up to 0.49 eV/Å², or 4% of a host atom's stiffness, so they are rough.", "Left free, it lost some of the symmetry of r²SCAN's structure in the small supercell, but gained only 2 meV by that. The single k-point lacks that symmetry too and is the likely cause, so it was relaxed again with the symmetry held, and that is the structure used."], "on PBEsol": ["Force constants that should be equal differ from their mean by up to 0.38 eV/Å², or 3.5% of a host atom's stiffness, so they are rough.", "Left free, it lost some of the symmetry of r²SCAN's structure in the small supercell, but gained only 5 meV by that. The single k-point lacks that symmetry too and is the likely cause, so it was relaxed again with the symmetry held, and that is the structure used."]}, "run_times": ["r²SCAN relaxation in VASP, 4 runs (64 to 216 atoms): 92 to 1,296 s each on 32 vCPUs (AMD EPYC, Intel Xeon).", "r²SCAN relaxation in VASP (64 atoms): 59 s on 16 vCPUs (AMD EPYC).", "r²SCAN force constants in VASP, 3 runs (64 atoms): 716 to 2,739 s each on 16 vCPUs (AMD EPYC, Intel Xeon).", "the change in the force constants, and the supercell's stability, 7 runs: 1 to 2 s each on 4 vCPUs (AMD EPYC, Intel Xeon).", "r²SCAN force constants in VASP, 2 runs (216 atoms): 944 to 1,642 s each on 32 vCPUs (AMD EPYC, Intel Xeon).", "the T-matrix, and the Boltzmann equation in phono3py, 3 runs: 271 to 919 s each on 16 vCPUs (AMD EPYC, Intel Xeon).", "the scattering's phase shifts, for any resonances, 3 runs: 71 to 98 s each on 16 vCPUs (AMD EPYC).", "HSE06 relaxation in VASP, 2 runs (64 atoms): 352 to 631 s each on 16 vCPUs (AMD EPYC, Intel Xeon).", "HSE06 force constants in VASP, 2 runs (64 atoms): 1,201 to 1,312 s each on 16 vCPUs (Intel Xeon).", "PBEsol relaxation in VASP, 2 runs (64 atoms): 61 to 98 s each on 16 vCPUs (AMD EPYC).", "PBEsol force constants in VASP, 2 runs (64 atoms): 198 to 284 s each on 16 vCPUs (AMD EPYC, Intel Xeon)."]}